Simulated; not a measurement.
{"material": "amorphous Ca₃₆Al₃₃Si₃₁ oxide", "family": "silicate glasses and oxynitrides", "design": {"base": "Al", "second": "Si", "second_percent": 31, "third": "Ca", "third_percent": 36, "fourth": null, "fourth_percent": 0, "nitrogen": 0}, "nominal_atomic_percent": {"Al": 13.33, "Ca": 14.55, "O": 59.6, "Si": 12.53}, "method": "The learned potential PET-MAD-S 1.6 cooled 6 melts of about 103 atoms (starting temperature 3900 to 4100 K) at 86 to 91 K/ps, with its pressure corrected to DFT's, to 45% of their starting temperature, and then to 300 K in a few ps. r²SCAN+rVV10 then relaxed each glass's atoms and volume at 0 K. Springs kept the hot anions from pairing. So fast a quench leaves more disorder than a real glass has, and the composition may really crystallise or unmix. VASP then calculated the cells in r²SCAN+rVV10 at one k-point, without spin. A learned potential proposes how the ions follow a strain or a field, and directions in which it slides are pinned. That can leave one cell's modulus a fifth too high. The moduli are Voigt's averages, an upper bound. Neighbours are counted within 1.32 times the cation's usual distance to its three nearest anions, and their means are over the cations. The mean bond length averages each kind of bond's median. The formation energy is from the elements' crystals and molecules, with no correction. The electrons' responses are plain r²SCAN's. The spectrum is of independent electrons on a finer mesh, with the empty bands raised by HSE06's shift. Tauc's line is fitted where α is 30,000 to 200,000 per cm, and no gap is given where it ends well below the cells' lowest transitions. The index is at 633 nm, from ε∞ in a finite field, with that spectrum's dispersion.", "check_against_measurements": {"summary": "Against measurements on dense films and bulk glasses of oxides and oxynitrides, this method's mean error, and its root-mean-square error in a change, were: density 1% low and 5% (45 cases); Young's modulus 18% low and 21% (29 cases); index 1% high and 3% (34 cases); dielectric constant κ 3% low and 37% (76 cases); Tauc gap 13% low and 23% (31 cases, and 1 with no value). Over amorphous materials of all sorts, they were 1% high and 2% for 50 bond lengths, and 1% high and 13% for 53 coordination numbers. No formation energy or thermal conductivity was compared.", "properties": {"density": {"bar": "met", "least_change_taken_as_resolved": "12%"}, "Young's modulus": {"bar": "missed, with an error in a change of 21% (23% among films), against a bar of 11% and 64% for predicting no change", "least_change_taken_as_resolved": "26%"}, "refractive index": {"bar": "missed, with an error in a change of 4.1% among films, against a bar of 3.5% and 19% for predicting no change", "least_change_taken_as_resolved": "7%"}, "dielectric constant κ": {"bar": "missed, with an error in a change of 37% (45% among films), against a bar of 15% and 90% for predicting no change", "least_change_taken_as_resolved": "45%"}, "Tauc gap": {"bar": "missed, with an error in a change of 23%, against a bar of 9% and 39% for predicting no change", "least_change_taken_as_resolved": "26%"}, "mean bond length": {"bar": "missed, with an error in a change of 2.7% among films, against a bar of 2% and 22% for predicting no change", "least_change_taken_as_resolved": "4%"}, "mean coordination number": {"bar": "missed, with an error in a change of 13% (15% among films), against a bar of 10% and 69% for predicting no change", "least_change_taken_as_resolved": "17%"}}}, "density_g_per_cm3": {"mean": 2.823, "standard_error": 0.037, "cells": 6}, "youngs_modulus_gpa": {"mean": 79.833, "standard_error": 4.403, "cells": 6}, "refractive_index": {"mean": 1.637, "standard_error": 0.006, "cells": 4}, "static_dielectric_constant": {"mean": 8.469, "standard_error": 0.233, "cells": 4}, "tauc_gap_ev": {"mean": 6.041, "standard_error": 0.073, "cells": 4}, "mean_coordination": {"mean": 4.828, "standard_error": 0.05, "cells": 6}, "mean_bond_length_angstrom": {"mean": 2.028, "standard_error": 0.007, "cells": 6}, "formation_energy_ev_per_atom": {"mean": -3.223, "standard_error": 0.005, "cells": 6}, "neighbours": {"Al": {"O": {"number": 4.098, "median_distance_angstrom": 1.765}}, "Ca": {"O": {"number": 6.2, "median_distance_angstrom": 2.409}}, "O": {"Al": {"number": 0.911, "median_distance_angstrom": 1.765}, "Ca": {"number": 1.512, "median_distance_angstrom": 2.409}, "Si": {"number": 0.848, "median_distance_angstrom": 1.631}}, "Si": {"O": {"number": 4.013, "median_distance_angstrom": 1.631}}}, "spectrum": {"note": "Near and below the gap it includes the defect states that so fast a quench leaves.", "photon_energy_ev": [5.0, 5.5, 6.0, 6.5, 7.0, 7.5, 8.0, 8.5, 9.0], "epsilon_2": [0.001, 0.008, 0.036, 0.103, 0.238, 0.456, 0.774, 1.221, 1.784]}, "notes_on_the_results": {"remarks": ["HSE06's highest filled and lowest empty levels at Γ, which may be a defect's, lie 5.54, 4.93, 5.24, 5.66 eV apart in the cells. It puts the six levels on each side of the gap 1.16 eV further apart, on average, than r²SCAN does.", "Tauc's line is fitted to the cells' mean r²SCAN spectrum of independent electrons, raised by that much, where α is 30,000 to 200,000 cm⁻¹. α first reaches 10,000 cm⁻¹ at 6.25 eV and 100,000 cm⁻¹ at 7.60 eV.", "The cells' own indices are 1.645, 1.624, 1.630, 1.649, and those cells' mean density is 2.817 g/cm³."]}, "run_times": ["melt and quench on the learned potential PET-MAD-S 1.6 (with VASP's single points, to correct its pressure), 6 runs (99 to 104 atoms): 4,645 to 6,736 s each on 4 vCPUs (AMD EPYC).", "r²SCAN+rVV10 relaxation in VASP, 6 runs (99 to 104 atoms): 375 to 4,905 s each on 16 vCPUs (AMD EPYC, Intel Xeon).", "r²SCAN response to a field in VASP, 4 runs (104 atoms): 718 to 2,121 s each on 16 vCPUs (AMD EPYC, Intel Xeon).", "r²SCAN+rVV10 force constants in VASP, 4 runs (104 atoms): 505 to 817 s each on 16 vCPUs (AMD EPYC, Intel Xeon).", "r²SCAN+rVV10 elastic constants in VASP, 6 runs (99 to 104 atoms): 692 to 1,188 s each on 16 vCPUs (AMD EPYC, Intel Xeon).", "HSE06 levels in VASP, 4 runs (104 atoms): 125 to 239 s each on 16 vCPUs (AMD EPYC, Intel Xeon).", "r²SCAN optical spectrum in VASP, 4 runs (104 atoms): 528 to 834 s each on 16 vCPUs (AMD EPYC)."]}